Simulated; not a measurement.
{"formula": "AgAlSnS4", "space_group": "Imma", "property": "spin–orbit splittings at the band edges", "method": {"name": "r²SCAN with spin–orbit coupling", "program": "dft", "known_error": "In our tests on 11 semiconductors with no atom heavier than tellurium, r²SCAN's split-off energies were typically 5% under the measured ones (in Carrier and Wei, arXiv:cond-mat/0403409), while its gaps are usually too narrow, and its spin splittings have had only one test against measurement (Sakano et al., arXiv:1205.3005)."}, "notes": ["The bands, and so the gap, were made self-consistent with spin–orbit coupling, with no atom moved.", "The crystal has an inversion, which with time reversal keeps every level twofold, so no band's spins are split.", "Coordinates of k are in the reciprocal axes of the conventional cell.", "The remaining notes are on the crystal's structure and ground state.", "r²SCAN puts Cu's and Ag's filled d levels too high, so such a compound's gap is typically 0.6 to 1.1 eV too narrow, and can close."], "values": {"r²SCAN_gap_without_the_coupling_eV": 0.88, "r²SCAN_gap_with_the_coupling_eV": 0.88, "valence_top_at": "near k = (0.21, 0.17, 0.35)", "conduction_bottom_at": "Γ", "valence_spin_splitting_meV": 0, "valence_spin_splitting_coefficient_α_eV_Å": 0, "conduction_spin_splitting_meV": 0, "conduction_spin_splitting_coefficient_α_eV_Å": 0}, "structure": {"cell": {"a": 7.29, "b": 7.561, "c": 10.482}, "sites": [["Ag", "4e", 0, 0.25, 0.6427], ["Al", "4c", 0.25, 0.25, 0.25], ["Sn", "4a", 0, 0, 0], ["S", "8h", 0, 0.0339, 0.243], ["S", "8i", 0.24, 0.25, 0.015]], "relaxed_in": "r²SCAN", "starting_structure": "a calculated one from the Alexandria database"}, "ground_state": {"method": "r²SCAN", "program": "dft", "energy_above_hull_meV_per_atom": 17, "magnetic_order": "none"}, "notes_on_the_results": {"notes": ["Without the coupling, neither edge is a threefold level that lies clear of the other bands, so no split-off energy is given."]}, "run_times": {"this_property": ["r²SCAN+SOC single point with band energies (14 atoms, 72 k-points, with a search for the band edges over many further k-points): 20 s on 16 vCPUs (AMD EPYC)."]}}